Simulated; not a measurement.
{"formula": "Rb2SrCuCl5", "space_group": "Cmc2_1", "property": "band gap", "method": {"name": "HSE06, without phonons or spin–orbit coupling, but for the values that name the coupling", "program": "dft", "known_error": "In our tests on 80 compounds of Cu or Ag, HSE06 missed the measured gap by 0.35 eV on average, and was usually too narrow."}, "notes": ["Coordinates of k are in the reciprocal axes of the conventional cell.", "The remaining notes are on the crystal's structure and ground state.", "r²SCAN binds monovalent Cu in halides too weakly against divalent Cu and the metal, by 0.3 to 0.5 eV for each Cu atom in our tests against measurement. So it makes the real CuCl, CuBr and CuI unstable, and halides with less Cu too stable."], "structure": {"cell": {"a": 4.21, "b": 18.214, "c": 13.384}, "sites": [["Rb", "4a", 0, 0.1124, 0], ["Rb", "4a", 0, 0.1261, 0.3463], ["Sr", "4a", 0, 0.1859, 0.6591], ["Cu", "4a", 0, 0.4545, 0.2696], ["Cl", "4a", 0, 0.0287, 0.6906], ["Cl", "4a", 0, 0.2995, 0.0144], ["Cl", "4a", 0, 0.3212, 0.3094], ["Cl", "4a", 0, 0.3401, 0.6721], ["Cl", "4a", 0, 0.4932, 0.9232]], "relaxed_in": "r²SCAN+rVV10", "starting_structure": "a calculated one from the Alexandria database"}, "values": {"band_gap_eV": 3.98, "gap_type": "direct", "valence_top_at": "Γ", "conduction_bottom_at": "Γ", "least_direct_gap_eV": 3.98, "band_gap_with_spin_orbit_eV": 3.93}, "ground_state": {"method": "r²SCAN+rVV10", "program": "dft", "energy_above_hull_meV_per_atom": 39, "band_gap_eV": 2.55, "magnetic_order": "none"}, "notes_on_the_results": {"notes": ["The valence bands are as high at the zone-boundary point k = (0, 1, 0), to within 0.01 eV.", "The gap with spin–orbit coupling is HSE06's, less the 0.05 eV that the coupling takes from the gap in r²SCAN on this structure."]}, "run_times": {"this_property": ["HSE06 single point with band energies (18 atoms, 20 k-points, bands at 3 k-points): 49 s on 16 vCPUs (Intel Xeon).", "r²SCAN single point, 2 runs (18 atoms): 25 s (20 k-points) and 73 s (80 k-points) on 4 vCPUs (Intel Xeon).", "r²SCAN single point with band energies (18 atoms, 20 k-points, bands at 54 k-points): 29 s on 16 vCPUs (Intel Xeon).", "r²SCAN single point with band energies (18 atoms, 20 k-points, bands at 10 k-points): 53 s on 4 vCPUs (Intel Xeon).", "r²SCAN+SOC single point with band energies (18 atoms, 20 k-points, with a search for the band edges over many further k-points): 2.2 min on 16 vCPUs (Intel Xeon).", "Together these used 66 vCPU-minutes.", "Of these, the runs added for a study of the band edges with spin–orbit coupling (methods run: r²SCAN, r²SCAN+SOC) used 53 vCPU-minutes.", "A calculation may also rest on runs that weren't added for it."]}}